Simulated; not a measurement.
{"formula": "ScZrNi2Al4", "space_group": "Amm2", "property": "orbital make-up of the electronic states", "method": {"name": "r²SCAN, with Löwdin's projections of the states", "program": "our DFT code", "known_error": "In our tests on 61 crystals, our DFT code and VASP agreed within 0.05 eV on a centre and 1 point on a share nine times in ten, but another choice of orbitals often changes a share by 10 to 60% of itself, and typically moves a centre by 0.1 eV, or by 0.3 for an early metal's d and 0.7 for a metal's p."}, "notes": ["Our DFT code projects the states on free atoms' orbitals, made orthogonal by Löwdin's method, and our own script averages over energy, so counts and shares are approximate.", "A shell's centre is the mean energy of the middle 80% of its filled states, over all its element's atoms, and its marks are the means around their 10% and 90% points. Its count includes its share of the bonds, so a formally empty shell has one too.", "Energies are from the Fermi level, and states are counted down to −12 eV, or −17 for Sc 3d, Zr 4d and Al 3p. A shell may have gaps between its marks, so its centre is a mean and needn't be a level. Weight in a distant band can pull a mark far out, and the centre too.", "Densities of states are of both spins, and are converged to about 5%, except beside narrow peaks and in dips. Those at the Fermi level are averaged over about 0.1 eV, so beside a steep edge they take in its tail.", "The rest of the states lies in shells that aren't named, such as most elements' outer s, or in no orbital, as between the atoms. Most metals' empty p shells aren't projected on, so their neighbours' counts and shares take in part of that weight.", "The d shell of Sc is wide enough to take in part of the neighbours' states, so its weight in the filled states and at the Fermi level can be too high."], "values": {"filled_shells": {"Sc 3d": {"electrons_per_atom": 1.9, "centre_eV": -2.0, "lower_mark_eV": -5.2, "upper_mark_eV": -0.4}, "Zr 4d": {"electrons_per_atom": 3.2, "centre_eV": -2.15, "lower_mark_eV": -5.4, "upper_mark_eV": -0.4}, "Ni 3d": {"electrons_per_atom": 8.9, "centre_eV": -2.39, "lower_mark_eV": -3.5, "upper_mark_eV": -1.3}, "Al 3p": {"electrons_per_atom": 2.4, "centre_eV": -3.19, "lower_mark_eV": -6.8, "upper_mark_eV": -0.8}}, "states_at_the_fermi_level_per_eV_per_atom": 0.24, "mean_states_per_eV_per_atom_in_ranges_from_the_fermi_level": {"−1.5 to 0 eV": 0.63, "−0.3 to 0 eV": 0.32, "0 to 0.3 eV": 0.21, "0 to 1.5 eV": 0.54}, "shares_at_the_fermi_level_percent": {"Zr 4d": 30, "Al 3p": 25, "Ni 3d": 19, "Sc 3d": 18, "the rest": 8}, "states_at_the_fermi_level_per_eV_per_atom_of_its_element": {"Sc 3d": 0.35, "Zr 4d": 0.59, "Ni 3d": 0.19, "Al 3p": 0.12}}, "structure": {"cell": {"a": 6.525, "b": 4.03, "c": 9.535}, "sites": [["Sc", "2a", 0, 0, 0], ["Zr", "2b", 0.5, 0, 0.1354], ["Ni", "2a", 0, 0, 0.2751], ["Ni", "2b", 0.5, 0, 0.8602], ["Al", "4c", 0.2007, 0, 0.7132], ["Al", "4c", 0.3005, 0, 0.4229]], "relaxed_in": "r²SCAN", "starting_structure": "a calculated one from the Open Quantum Materials Database"}, "ground_state": {"method": "r²SCAN", "program": "our DFT code", "energy_above_hull_meV_per_atom": 0, "magnetic_order": "none"}, "notes_on_the_results": {"notes": ["Within 1.5 eV of the Fermi level the density of states, per eV and atom and averaged over about 0.1 eV, is highest (0.97) at +0.85 eV. Within 1.5 eV of the Fermi level it is lowest (0.20) at +0.15 eV."]}, "run_times": {"this_property": ["Our DFT code, r²SCAN single point with density of states (8 atoms, 600 k-points, 3,240-point k-mesh for the density of states): 30 s on 16 vCPUs (AMD EPYC)."]}}